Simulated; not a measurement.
{"formula": "V4O3F5", "space_group": "Cm", "property": "relaxed structure and formation energy", "method": {"name": "r²SCAN+U (U = 1 eV on V)", "program": "dft", "known_error": "On oxides and halides with a U in our tests, it missed measured formation enthalpies by 0.03 eV per atom and volumes by 1% on average. Its competing phases and elements may have used any of our builds. Put on one zero, their energies agreed within 0.13 meV per atom in nine of ten, but about one magnetic run in fifty ended in another state."}, "notes": ["A learned potential took the relaxation's first steps, and DFT finished it. No distortion of lower symmetry was looked for, except any that an order of spins or orbitals brings, so the crystal may be unstable against one.", "The hull is built from a list of measured and predicted phases of these elements, in the same method. Most of those were relaxed by a learned potential and then loosely by DFT, which in a few left the potential's cell as it was.", "The energies of the metals with a U, and of O₂, F₂ and Cl₂, each have a shift that is fitted to measured formation enthalpies.", "In our tests on fluorides of Cr and Co, the method favoured the metal's higher valence by about 0.2 eV per metal atom, which bears on the energy above the hull.", "A label such as V1 counts that element's sites, in the structure's order.", "The formation energy is relative to V's fitted energy, O₂'s fitted energy and F₂'s fitted energy.", "In our tests on five chlorides and bromides, the gap in r²SCAN with a U was up to 1.5 eV too narrow. We have tested no fluoride, whose gap may be several eV too narrow.", "r²SCAN+U can choose the wrong magnetic order, or give one to a crystal that really has none.", "With a U, an order of the d orbitals can distort a crystal far more than it really does."], "caution": "Some of these results are doubtful; see the notes after them.", "values": {"formation_energy_eV_per_atom": -2.845, "energy_above_hull_meV_per_atom": 39, "band_gap_eV": 0.39, "gap_is_direct": false, "least_direct_gap_eV": 0.49, "density_g_per_cm3": 4.25, "volume_Å3_per_atom": 11.29, "magnetic_order": "ferromagnetic", "kind_of_order_is_decided_in_this_method": true, "net_moment_μB_per_formula_unit": 9.0, "dimensions_of_bonding": 3, "is_polar": true, "nearest_neighbours_Å": {"V–O": 1.89, "V–F": 2.03}, "neighbours": {"V1": "3 O (1 at 1.97, 1 at 2.01 and 1 at 2.02 Å) and 3 F (2 at 2.08 and 1 at 2.14 Å) [VO₃F₃ octahedron, angles 75 to 103°]", "V2": "3 O (1 at 1.89, 1 at 1.92 and 1 at 1.96 Å) and 3 F (2 at 2.08 and 1 at 2.17 Å) [VO₃F₃ octahedron, uneven bonds, angles 75 to 104°]", "V3": "1 O at 1.89 Å and 5 F (2 at 2.03, 2 at 2.04 and 1 at 2.06 Å) [VOF₅ octahedron, angles 83 to 96°]", "V4": "2 O at 1.89 and 1.90 Å and 4 F (2 at 2.05 and 2 at 2.06 Å) [VO₂F₄ octahedron, angles 82 to 98°]", "O1, O2 and O3": "3 V at 1.89 to 2.02 Å", "F1": "3 V (1 at 2.06, 1 at 2.14 and 1 at 2.17 Å)", "F2 and F3": "3 V at 2.03 to 2.08 Å"}, "shortest_distances_of_other_pairs_Å": {"V–V": 2.87}, "lowest_mixture_of_other_formulas": [{"formula": "VOF", "space_group": "Pmn2_1", "share_of_atoms": 0.75, "formation_energy_eV_per_atom": -2.847, "structure_is_from": "our own calculations"}, {"formula": "VF2", "space_group": "P4_2/mnm", "share_of_atoms": 0.25, "formation_energy_eV_per_atom": -2.998, "structure_is_from": "the Materials Project"}], "energy_above_that_mixture_meV_per_atom": 39}, "structure": {"cell": {"a": 8.885, "b": 6.852, "c": 6.122, "beta": 133.39}, "sites": [["V", "2a", 0, 0, 0], ["V", "2a", 0.0099, 0, 0.5414], ["V", "2a", 0.4678, 0, 0.7304], ["V", "2a", 0.5029, 0, 0.2631], ["O", "2a", 0.1753, 0, 0.4373], ["O", "2a", 0.209, 0, 0.9659], ["O", "2a", 0.7957, 0, 0.5465], ["F", "2a", 0.7871, 0, 0.0548], ["F", "4b", 0.4919, 0.197, 0.0008], ["F", "4b", 0.498, 0.1965, 0.5123]], "relaxed_in": "r²SCAN+U (U = 1 eV on V)", "before_relaxation": {"source": "a calculated one from the Alexandria database", "space_group": "Imm2", "cell": {"a": 6.237, "b": 7.015, "c": 6.578}, "sites": [["V", "2a", 0, 0, 0], ["V", "2b", 0, 0.5, 0.4638], ["V", "4c", 0.2308, 0, 0.5015], ["O", "2a", 0, 0, 0.2893], ["O", "2a", 0, 0, 0.7094], ["O", "2b", 0, 0.5, 0.1789], ["F", "2b", 0, 0.5, 0.7845], ["F", "8e", 0.2444, 0.3059, 0.493]]}}, "notes_on_the_results": {"notes": ["The crystal's relaxation began in space group Imm2 with 12 atoms in the primitive cell, and didn't keep that symmetry.", "Through their 3 O and 3 F, V1 and V2 each share edges with 2 V, and corners with 8 V (V–O/F–V 123 to 138°). Through its 1 O and 5 F, V3 shares edges with 2 V, and corners with 8 V (V–O/F–V 123 to 133°). Through its 2 O and 4 F, V4 shares edges with 2 V, and corners with 8 V (V–O/F–V 129 to 138°).", "Another structure of this formula, one from the Materials Project in space group Imm2, lies 1 meV per atom above the crystal, which counts as a tie, and has nearly the same volume.", "Occupations of the d shells' natural orbitals, out of 1 for each spin, with U = 1 eV on V: V4, majority 1.00, 0.96, 0.42, 0.26, 0.13 and minority 0.20, 0.11, 0.09, 0.07, 0.03; V3, majority 1.00, 0.98, 0.59, 0.20, 0.13 and minority 0.16, 0.11, 0.07, 0.06, 0.04; V2, majority 0.96, 0.90, 0.33, 0.29, 0.16 and minority 0.22, 0.14, 0.10, 0.08, 0.06; V1, majority 0.95, 0.86, 0.73, 0.23, 0.14 and minority 0.17, 0.12, 0.06 × 2, 0.04.", "The electrons with a U may settle in several states, and this is the lowest that a search found in this cell. The orbitals with a U have less symmetry than the starting structure, and the atoms were free to follow.", "The band gap is indirect, from a point near k = (0.43, 0.01, 0.18) to Γ. Both edges of the gap belong to the majority spin. The least direct gap within one spin lies at a point near k = (0.54, 0, 0.07). Here k is in the reciprocal axes of the conventional cell."]}, "run_times": {"relaxation_and_ground_state": ["The learned potential PET-OMat, first guess at the structure, which DFT may not use (12 atoms): 15 s on 4 vCPUs (AMD EPYC).", "r²SCAN+U single point, 18 runs (12 atoms): from 13 s (45 k-points, spin-polarised, light settings) to 31 s (5×5×5 k-mesh, spin-polarised, light settings) on 4 vCPUs (AMD EPYC), summing to 6.6 min.", "r²SCAN+U single point, 37 runs (spin-polarised): from 12 s (12 atoms, 180 k-points, light settings) to 2.8 min (24 atoms, 360 k-points) on 16 vCPUs (AMD EPYC), summing to 17 min.", "r²SCAN+U search for the lowest filling of the orbitals, 3 runs (12 atoms, 3×3×3 k-mesh, spin-polarised, light settings): 15 to 99 s each on 4 vCPUs (AMD EPYC), summing to 2.4 min.", "r²SCAN+U relaxation, 11 runs (spin-polarised): from 12 s (12 atoms, 5×5×5 k-mesh, 2 steps) to 3.9 min (24 atoms, 360 k-points, 11 steps) on 16 vCPUs (AMD EPYC), summing to 12 min.", "r²SCAN+U single point (24 atoms, 75 k-points, spin-polarised, light settings): 31 s on 16 vCPUs (AMD EPYC).", "r²SCAN+U single point with band energies, 2 runs (12 atoms, 294 k-points, spin-polarised): 20 s (bands at 49 k-points) and 33 s (bands at 243 k-points) on 16 vCPUs (AMD EPYC).", "Together these used 8.7 vCPU-hours."]}}